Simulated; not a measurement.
{"formula": "La7PBr12", "space_group": "R-3", "property": "refractive index and optical absorption", "method": {"name": "r²SCAN+rVV10 by independent particles, moved to HSE06's gap, without excitons, local fields, phonons or spin–orbit coupling", "program": "dft"}, "notes": ["Coordinates of k are in the reciprocal axes of the conventional cell."], "caution": "Some of these results are doubtful; see the notes after them.", "values": {"refractive_index_at_589_nm": null, "onset_of_direct_absorption_at_1_per_μm_eV": null}, "structure": {"cell": {"a": 15.176, "c": 10.322}, "sites": [["La", "3a", 0, 0, 0], ["La", "18f", 0.0476, 0.1694, 0.3459], ["P", "3b", 0, 0, 0.5], ["Br", "18f", 0.0203, 0.5888, 0.1677], ["Br", "18f", 0.0515, 0.1847, 0.8407]], "relaxed_in": "r²SCAN+rVV10", "starting_structure": "a calculated one from the Alexandria database"}, "ground_state": {"method": "r²SCAN+rVV10", "program": "dft", "energy_above_hull_meV_per_atom": 26, "magnetic_order": "none"}, "notes_on_the_results": {"notes": ["The unshifted direct gap is under 0.15 eV. The dipoles grow as one over that gap, and a shift doesn't shrink them, so the absorption near the edge can be far too high. So none of the figures in these notes is given as a value.", "Optical spectrum by independent particles, in the DFT code with r²SCAN+rVV10, without excitons, local fields, phonons or spin–orbit coupling. Every transition is moved up by 0.11 eV, which makes the least direct gap 0.17 eV, as in HSE06. That is also its band gap.", "The transition across r²SCAN+rVV10's least direct gap, at the zone-boundary point k = (0.5, 0, 0.5), is weak: its Kane energy 2|p|²/m is 0.04 eV, as a mean over polarisations (0.02 across c and 0.10 along c). No transition at that point up to 3.0 eV higher has a mean Kane energy of 1 eV.", "Averaged over polarisations, absorption reaches 1 per μm (10⁴ cm⁻¹) at 0.17 eV, which is at the band gap of 0.17 eV, and 10 per μm at 0.66 eV. At 589 nm (2.10 eV) it is 12 per μm.", "The polarisations' onsets lie close together: their spread, from where one reaches 1 per μm to where all do, is 0.06 eV.", "Up to 7 eV, the mean ε₂, smoothed by 0.1 eV, has peaks of 11 at 1.3 eV, 3.5 at 2.8 eV and 3.9 at 5.3 eV.", "With the ions held, the mean permittivity is 16.92 in the static limit, for a long-wave index of 4.11 and a birefringence of 1.964. At 589 nm the mean refractive index is 1.32 (1.33 across c and 1.30 along c), with a birefringence of 0.028. That photon's energy lies above the direct gap, so the index there is the real part of a complex one, and can change fast with the wavelength. The mean index rises by 0.9230 from 656 to 486 nm, for an Abbe number of 0.4, which doesn't count, since the crystal absorbs at or near those wavelengths.", "Sunlight (AM1.5G) offers 69.0 mA/cm² above the band gap of 0.17 eV, of which a film 500 nm thick on a mirror, with no reflection at its front, absorbs 68.6. With only the radiative loss of a perfect absorber with that gap, the film's efficiency would be 0.8%.", "The shift exceeds the gap that it corrects, so the strength of the absorption near the edge is uncertain. r²SCAN+rVV10 misplaces the f levels of La, so the transitions from or to them are unreliable.", "The remaining notes are on the crystal's structure and ground state.", "In r²SCAN+rVV10, a gap as narrow as this crystal's is often half the real one, or less."], "on_the_method": {"known_error": "Our tests don't cover a spectrum that fails its checks."}}, "run_times": {"this_property": ["HSE06 single point with band energies, 3 runs (20 atoms, 3×3×3 k-mesh): from 28 s (bands at 3 k-points) to 42 s (bands at 9 k-points) on 32 vCPUs, summing to 98 s.", "r²SCAN+rVV10 single point with independent-particle optics (20 atoms, 4×4×4 k-mesh, 284 bands, k·p interpolation between the k-points): 84 s on 16 vCPUs (Intel Xeon).", "r²SCAN+rVV10 single point with independent-particle optics (20 atoms, 4×4×4 k-mesh, 1 k-point for the optics, 111 empty bands): 35 s on 16 vCPUs (Intel Xeon).", "Together these used 84 vCPU-minutes."]}}